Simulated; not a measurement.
{"formula": "MgPd3Au4", "space_group": "C222", "property": "plasma frequency and Fermi velocity", "method": {"name": "r²SCAN", "program": "The DFT code and BoltzTraP2 26.3.1", "known_error": "In our tests on 28 metals, its plasma frequencies missed the measured ones by 13% in the median and were mostly too high, most of all in the magnets Fe and FeSn, at 1.7 and 2.6 times the measured."}, "notes": ["BoltzTraP2 interpolated the bands from 256 irreducible k-points. The sums over the Fermi surface are at 300 K, without spin–orbit coupling. The plasma frequency is Drude's, unscreened. All electrons are taken to have one mean free path λ, which isn't calculated. Correlations that make electrons heavier are left out."], "structure": {"cell": {"a": 5.707, "b": 7.987, "c": 5.732}, "sites": [["Mg", "2a", 0, 0, 0], ["Pd", "2b", 0, 0.5, 0], ["Pd", "4k", 0.25, 0.25, 0.2482], ["Au", "2c", 0.5, 0, 0.5], ["Au", "2d", 0, 0, 0.5], ["Au", "4k", 0.25, 0.25, 0.7591]], "relaxed_in": "r²SCAN", "starting_structure": "a calculated one from the Alexandria database"}, "values": {"plasma_frequency_eV": 5.44, "rms_fermi_velocity_1e5_m_per_s": 7.42, "resistivity_times_mean_free_path_1e-16_ohm_m2": 12.9, "lowest_plasma_frequency_eV": 5.33, "highest_plasma_frequency_eV": 5.49, "resistivity_times_mean_free_path_along_best_axis_1e-16_ohm_m2": 12.3, "resistivity_times_mean_free_path_along_worst_axis_1e-16_ohm_m2": 13.6}, "ground_state": {"method": "r²SCAN", "program": "dft", "energy_above_hull_meV_per_atom": 17, "magnetic_order": "none"}, "notes_on_the_results": {"notes": ["The plasma frequency is 5.49 eV along b, 5.48 along a and 5.33 along c, with a root mean square of 5.44. On their own k-mesh, these sums have 0.34 states per eV and atom at the Fermi level.", "The resistivity times λ is 12.3 × 10⁻¹⁶ Ω m² along b, 12.8 along a and 13.6 along c, with a harmonic mean of 12.9."]}, "run_times": {"this_property": ["r²SCAN single point with band energies (8 atoms, 384 k-points, bands at 103 k-points): 44 s on 4 vCPUs (AMD EPYC).", "r²SCAN single point with band energies, 2 runs (8 atoms, 384 k-points): 18 s (bands at 256 k-points) and 23 s (bands at 320 k-points) on 16 vCPUs (AMD EPYC).", "BoltzTraP2, band interpolation and Boltzmann transport, 2 runs (8 atoms, 5 bands): 9 s (103 irreducible k-points) and 9 s (256 irreducible k-points) on 4 vCPUs (AMD EPYC).", "Together these used 15 vCPU-minutes."]}}